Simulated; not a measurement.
{"formula": "BaNi4O8", "space_group": "R-3m", "property": "a calculation that gave no result", "of": {"calculation": "a core-hole calculation", "settings": {"element": "Ni", "functional": "hse06"}}, "method": {"name": "a core-hole calculation in HSE06, for the crystal as relaxed in r²SCAN+U (U = 2.4 eV on Ni)", "program": "dft"}, "notes": ["The remaining notes are on the crystal's structure and ground state.", "In our tests on oxides of divalent Mn or Ni, the gap in r²SCAN with a U was mostly too narrow, by up to 1.8 eV.", "r²SCAN+U can choose the wrong magnetic order, or give one to a crystal that really has none."], "structure": {"cell": {"a": 5.674, "c": 19.099}, "sites": [["Ba", "3a", 0, 0, 0], ["Ni", "3b", 0, 0, 0.5], ["Ni", "9d", 0.5, 0, 0.5], ["O", "6c", 0, 0, 0.2168], ["O", "18h", 0.1565, 0.8435, 0.1151]], "relaxed_in": "r²SCAN+U (U = 2.4 eV on Ni)", "starting_structure": "a calculated one from the Materials Project"}, "ground_state": {"method": "r²SCAN+U", "program": "dft", "energy_above_hull_meV_per_atom": 48, "magnetic_order": "antiferromagnetic"}, "notes_on_the_results": {"notes": ["The DFT code gave no binding energy, since with the hole the supercell's moments or occupations changed by more than it allows for a hole."]}, "run_times": {"this_calculation": ["HSE06 single point (26 atoms, 24 k-points, spin-polarised): 9.8 min on 16 vCPUs (AMD EPYC).", "PBEsol+U DFPT permittivity and Born charges with their ground state (26 atoms, 98 k-points, 128-point k-mesh for the field's response in a reduced basis, spin-polarised): 11 min on 32 vCPUs (AMD EPYC).", "pydefect, image-charge correction: 1 s on 4 vCPUs (Intel Xeon).", "HSE06 ΔSCF core-level binding energy from a ground state and a core-hole run (78 atoms, 8 k-points, spin-polarised): 85 min on 32 vCPUs (Intel Xeon).", "HSE06 ΔSCF core-level binding energy from a ground state and a core-hole run, with its final state rejected (78 atoms, 8 k-points, spin-polarised): 92 min on 32 vCPUs (Intel Xeon).", "Together these used 103 vCPU-hours."]}}